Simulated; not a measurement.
{"formula": "Co25Si9", "space_group": "P-3", "property": "orbital make-up of the electronic states", "method": {"name": "r²SCAN, with Löwdin's projections of the states", "program": "our DFT code", "known_error": "In our tests on 61 crystals, our DFT code and VASP agreed within 0.05 eV on a centre and 1 point on a share nine times in ten, but another choice of orbitals often changes a share by 10 to 60% of itself, and typically moves a centre by 0.1 eV, or by 0.3 for an early metal's d and 0.7 for a metal's p."}, "notes": ["Our DFT code projects the states on free atoms' orbitals, made orthogonal by Löwdin's method, and our own script averages over energy, so counts and shares are approximate.", "A shell's centre is the mean energy of the middle 80% of its filled states, over all its element's atoms, and its marks are the means around their 10% and 90% points. Its count includes its share of the bonds, so a formally empty shell has one too.", "Energies are from the Fermi level, and states are counted down to −12 eV, or −17 for Si 3p. A shell may have gaps between its marks, so its centre is a mean and needn't be a level. Weight in a distant band can pull a mark far out, and the centre too.", "Densities of states are of both spins, and are converged to about 5%, except beside narrow peaks and in dips. Those at the Fermi level are averaged over about 0.1 eV, so beside a steep edge they take in its tail.", "The rest of the states lies in shells that aren't named, such as most elements' outer s, or in no orbital, as between the atoms. Most metals' empty p shells aren't projected on, so their neighbours' counts and shares take in part of that weight.", "The remaining notes are on the crystal's structure and ground state.", "r²SCAN puts the magnetic metals Cr, Fe and Co too low in energy beside many of their compounds, so one that has been made can seem unstable, most of all where that element is among its competing phases.", "r²SCAN can give a metal moments that are too large, or that the real one lacks, and can choose the wrong order."], "structure": {"cell": {"a": 6.66, "c": 9.482}, "sites": [["Co", "1a", 0, 0, 0], ["Co", "2c", 0, 0, 0.2516], ["Co", "2d", "1/3", "2/3", 0.0936], ["Co", "2d", "1/3", "2/3", 0.7422], ["Co", "6g", 0.035, 0.3378, 0.5752], ["Co", "6g", 0.0409, 0.6841, 0.9312], ["Co", "6g", 0.0762, 0.407, 0.3124], ["Si", "1b", 0, 0, 0.5], ["Si", "2d", "1/3", "2/3", 0.4918], ["Si", "6g", -0.0006, 0.6637, 0.1792]], "relaxed_in": "r²SCAN", "starting_structure": "a guess, made by putting other elements into another crystal's structure, and relaxing or resizing it with learned potentials"}, "values": {"filled_shells": {"Co 3d": {"electrons_per_atom": 7.9, "centre_eV": -2.38, "lower_mark_eV": -4.8, "upper_mark_eV": -0.6}, "Si 3p": {"electrons_per_atom": 3.2, "centre_eV": -4.77, "lower_mark_eV": -7.0, "upper_mark_eV": -1.7}}, "states_at_the_fermi_level_per_eV_per_atom": 0.78, "mean_states_per_eV_per_atom_in_ranges_from_the_fermi_level": {"−1.5 to 0 eV": 1.28, "−0.3 to 0 eV": 0.88, "0 to 0.3 eV": 0.59, "0 to 1.5 eV": 0.7}, "shares_at_the_fermi_level_percent": {"Co 3d": 85, "Si 3p": 8, "the rest": 7}, "states_at_the_fermi_level_per_eV_per_atom_of_its_element": {"Co 3d": 0.91, "Si 3p": 0.23}}, "ground_state": {"method": "r²SCAN", "program": "our DFT code", "energy_above_hull_meV_per_atom": 38, "magnetic_order": "ferromagnetic"}, "notes_on_the_results": {"notes": ["Within 1.5 eV of the Fermi level the density of states, per eV and atom and averaged over about 0.1 eV, is highest (1.96) at the lower end of that range. Within 1.5 eV of the Fermi level it is lowest (0.40) at +0.25 eV."]}, "run_times": {"this_property": ["Our DFT code, r²SCAN single point with density of states (34 atoms, 144 k-points, 1,008-point k-mesh for the density of states, spin-polarised): 11 min on 16 vCPUs (AMD EPYC)."]}}